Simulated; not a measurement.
{"formula": "ScCoZn", "space_group": "Pnma", "property": "electric field gradients and quadrupole couplings", "method": {"name": "r²SCAN", "program": "dft", "known_error": "In our tests on 74 crystals, none a known magnet or with a U, 83 quadrupole couplings lay typically 10% from the measured ones, but small ones can be far off, and in four salts with nearly degenerate d orbitals Fe's Mössbauer splittings were mostly 1.6 to 3 times too large."}, "notes": ["The gradients are for atoms at rest. Vzz is the tensor's principal value of largest size. A coupling is the size of eQVzz/h, for the isotope's tabulated quadrupole moment Q (Stone, IAEA, INDC(NDS)-0833, 2021).", "The gradients are those of the magnetic state, whose order, uneven filling of the orbitals or slight distortion can give a site a gradient or an asymmetry that the structure's symmetry forbids. Where it makes a site's atoms differ, the largest is given. An NQR line leaves out the hyperfine field of that order, which would split it.", "The remaining notes are on the crystal's structure and ground state.", "r²SCAN puts the magnetic metals Cr, Fe and Co too low in energy beside many of their compounds, so one that has been made can seem unstable, most of all where that element is among its competing phases.", "r²SCAN can give a metal moments that are too large, or that the real one lacks, and can choose the wrong order."], "caution": "Some of these results are doubtful; see the notes after them.", "structure": {"cell": {"a": 6.532, "b": 3.59, "c": 7.905}, "sites": [["Sc", "4c", 0.0428, 0.25, 0.1757], ["Co", "4c", 0.2519, 0.25, 0.8676], ["Zn", "4c", 0.1343, 0.25, 0.5609]], "relaxed_in": "r²SCAN", "starting_structure": "a calculated one from the Alexandria database"}, "values": {"sites": {"Sc": {"Vzz_1e21_V_per_m2": 1.41, "asymmetry": 0.19, "Vzz_axis": "towards a neighbouring Co", "isotope": "45Sc", "quadrupole_coupling_size_MHz": 7.52, "highest_NQR_line_MHz": 1.6}, "Co": {"Vzz_1e21_V_per_m2": -4.13, "asymmetry": 0.25, "isotope": "59Co", "quadrupole_coupling_size_MHz": 41.9, "highest_NQR_line_MHz": 8.92}, "Zn": {"Vzz_1e21_V_per_m2": -4.31, "asymmetry": 0.07, "isotope": "67Zn", "quadrupole_coupling_size_MHz": 12.7, "highest_NQR_line_MHz": 3.81}}}, "ground_state": {"method": "r²SCAN", "program": "dft", "energy_above_hull_meV_per_atom": 121, "magnetic_order": "antiferromagnetic"}, "notes_on_the_results": {"notes": ["At Co and Zn, a coarser mesh of k-points may change the gradient by up to a quarter, or by 0.04 × 10²¹ V/m² where it is small."]}, "run_times": {"this_property": ["r²SCAN single point with electric field gradients, 2 runs (12 atoms, spin-polarised): 49 s (480 k-points) and 1.7 min (1,008 k-points) on 16 vCPUs (AMD EPYC)."]}}